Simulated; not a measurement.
{"material": "Er₃Si₅ on 3C-SiC(001)", "family": "contacts to silicon carbide", "design": {"semiconductor": "3C-SiC", "face": "(001)", "contact": "Er3Si5"}, "name": "Er₃Si₅ on 3C-SiC(001)", "semiconductor": "3C-SiC", "semiconductor_face": "(001)", "contact": "Er3Si5", "contact_structure": "AlB₂ type with ordered vacancies", "contact_space_group": "P-62m", "spin": "none, so any magnetic order is left out", "terminating_element": null, "segregated_element": null, "method": "Periodic cells of alternating semiconductor and contact, each with two interfaces and its own orientation of the contact, which takes the strain. The learned potential PET-MAD chose each cell's endings and arrangement. Our DFT code then relaxed all but the semiconductor's middle in r²SCAN (PAW, 480 eV). A barrier joins r²SCAN's Fermi level to the bulk's HSE06 band edges through the electrostatic potential in that middle, with spin–orbit coupling in the valence edge. It and the interface energy are means of the cell's two interfaces. The interface energy is against the bulk semiconductor and the strained contact, whose strain energy is the learned potential's, at the chemical potentials given, which are in the middle of any range that is left free, and against the pure element for any added atoms. That with no reservoir has each cell at the potentials that favour it least, of those that the two crystals allow. A relaxation has settled once its forces are under 0.12 eV/Å and the next step promises under 0.03 eV, or once they are under 0.35 eV/Å and two steps have gained under 0.03 eV.", "check_against_measurements": {"summary": "This method failed its comparison with measurements on such contacts. Against 8 published barriers of cleanly laid or reacted contacts on bare 6H-SiC, it was 0.39 eV off (root mean square), and 0.18 eV too high on average. Seven more, on oxygen-covered 3C-SiC, were 0.71 eV too low. Over all 15, the difference between two contacts was 0.51 eV off, which is worse than the 0.41 eV of predicting none, and had the right sign in only 12 of 23 pairs that differ by 0.2 eV or more. Most compounds, and interface energies, are unchecked. The calculated gaps are 0.11 to 0.14 eV under the measured ones in Hara's thesis (Kyoto University). So these values are this method's, and aren't known to be a real contact's.", "properties": {}}, "known_limit": "Where our DFT code holds a lanthanide's 4f shell in the core, it uses pslibrary's PAW files with an added f projector. That projector was set by agreement with VASP, so a repeat in VASP isn't wholly independent.", "notes": ["with one cell, the barrier is that of the arrangement found, and another search could give a different one", "the 4f electrons of Er are held in the core, as for a trivalent atom", "every interface is clean and at 0 K; the search lets the outer 3 to 4 Å of each crystal mix, which for a reactive metal can take up most or all of the contact, as that may be only 11 Å thick", "the search is short and can miss the lowest arrangement, and the barriers have no image lowering or band bending", "the k-mesh is shifted to leave out the zone's centre, so states at a band's very edge aren't sampled; a negative barrier means that the Fermi level lies in the band, and its size is rough", "VASP supplied the band edges' small steps from the k-mesh to the true extrema, and the spin–orbit shift", "the learned potential was given Y in place of Er"], "electron_barrier_eV": 0.09, "hole_barrier_eV": 2.13, "hse06_band_gap_eV": 2.22, "interface_energy_J_per_m2": 1.82, "interface_energy_with_no_reservoir_J_per_m2": 1.99, "values_are": "means over the cells", "cells_without_a_result": 0, "barrier_standard_error_eV": 0.27, "barrier_standard_error_is": "from the 0.27 eV by which such a contact's cells usually scatter", "chemical_potentials_against_the_elements_eV": {"Si": -0.36, "C": -0.36, "Er": -1.27}, "cells": [{"contact_face": "(10-10)", "contact_strains_percent": [-0.3, -5.6], "area_angstrom2": 75.8, "formula": "C80Er29Si133", "electron_barrier_eV": 0.09, "hole_barrier_eV": 2.13, "interface_energy_J_per_m2": 1.82, "k_mesh": [4, 2, 1], "largest_force_eV_per_angstrom": 0.059, "relaxation_settled": true, "thickest_mixed_layer_angstrom": 0.0, "contact_atoms": 74, "contact_atoms_over_3.6_angstrom_from_the_semiconductors": 58, "structure_from_the_learned_potential": {"lattice_angstrom": [[6.157, 0.0, 0.0], [0.0, 12.314, 0.0], [-0.045, 4.957, 42.847]], "species": ["Er", "Er", "Er", "Si", "Si", "Si", "Si", "Si", "Si", "Er", "Er", "Er", "Er", "Si", "Si", "Si", "Si", "Si", "Si", "Si", "Si", "Si", "Si", "Si", "C", "C", "C", "C", "C", "C", "C", "C", "Si", "Si", "Si", "Si", "Si", "Si", "Si", "Si", "C", "C", "C", "C", "C", "C", "C", "C", "Si", "Si", "Si", "Si", "Si", "Si", "Si", "Si", "C", "C", "C", "C", "C", "C", "C", "C", "Si", "Si", "Si", "Si", "Si", "Si", "Si", "Si", "C", "C", "C", "C", "C", "C", "C", "C", "Si", "Si", "Si", "Si", "Si", "Si", "Si", "Si", "C", "C", "C", "C", "C", "C", "C", "C", "Si", "Si", "Si", "Si", "Si", "Si", "Si", "Si", "C", "C", "C", "C", "C", "C", "C", "C", "Si", "Si", "Si", "Si", "Si", "Si", "Si", "Si", "C", "C", "C", "C", "C", "C", "C", "C", "Si", "Si", "Si", "Si", "Si", "Si", "Si", "Si", "C", "C", "C", "C", "C", "C", "C", "C", "Si", "Si", "Si", "Si", "Si", "Si", "Si", "Si", "C", "C", "C", "C", "C", "C", "C", "C", "Si", "Si", "Si", "Si", "Si", "Si", "Si", "Si", "C", "C", "C", "C", "C", "C", "C", "C", "Si", "Si", "Si", "Si", "Si", "Si", "Si", "Si", "Er", "Si", "Si", "Si", "Si", "Si", "Si", "Er", "Er", "Er", "Er", "Er", "Er", "Si", "Si", "Si", "Si", "Si", "Si", "Er", "Er", "Er", "Si", "Si", "Si", "Si", "Si", "Si", "Si", "Si", "Si", "Er", "Er", "Er", "Er", "Er", "Er", "Si", "Si", "Si", "Si", "Si", "Si", "Er", "Er", "Er", "Si", "Si", "Si", "Si", "Si", "Si", "Si", "Si", "Si", "Er", "Er", "Er"], "cartesian_positions_angstrom": [[3.091, 1.225, -15.075], [3.09, 9.333, -15.006], [3.086, 5.344, -14.917], [5.022, 7.353, -14.748], [5.006, 3.273, -14.778], [4.961, 11.424, -14.588], [1.158, 3.279, -14.626], [1.143, 7.358, -14.592], [1.168, 11.422, -14.518], [6.124, 1.254, -12.996], [6.105, 5.31, -12.935], [6.121, 9.379, -12.746], [3.074, 11.474, -12.316], [3.083, 7.996, -12.221], [3.065, 2.037, -12.118], [3.071, 4.446, -12.077], [1.384, 7.752, -10.389], [4.78, 7.75, -10.382], [1.36, 4.636, -10.351], [4.791, 4.632, -10.346], [1.356, 1.552, -10.352], [4.795, 1.551, -10.35], [1.214, 10.704, -10.291], [4.934, 10.709, -10.284], [1.523, 6.189, -9.302], [4.634, 6.187, -9.3], [1.51, 3.091, -9.274], [4.642, 3.089, -9.271], [1.527, 0.004, -9.281], [4.629, 0.005, -9.276], [1.52, 9.208, -9.199], [4.638, 9.209, -9.196], [3.078, 6.179, -8.214], [3.076, 3.086, -8.206], [3.078, 12.309, -8.204], [0.001, 6.18, -8.163], [3.079, 9.23, -8.166], [6.158, 12.317, -8.154], [6.157, 3.085, -8.142], [0.001, 9.216, -8.101], [3.078, 4.63, -7.122], [3.077, 1.543, -7.115], [3.077, 10.783, -7.094], [3.077, 7.689, -7.084], [-0.001, 4.633, -7.086], [-0.001, 1.545, -7.074], [0.0, 10.784, -7.065], [0.0, 7.68, -7.042], [4.611, 4.625, -5.998], [1.545, 4.624, -5.998], [1.546, 1.542, -5.994], [4.61, 1.543, -5.994], [4.612, 10.781, -5.985], [1.545, 10.781, -5.984], [4.61, 7.688, -5.978], [1.547, 7.688, -5.977], [1.542, 0.007, -4.902], [1.542, 3.083, -4.909], [1.543, 6.152, -4.897], [1.542, 9.236, -4.902], [4.614, 0.006, -4.902], [4.614, 3.084, -4.909], [4.613, 6.153, -4.897], [4.615, 9.236, -4.902], [3.079, 9.236, -3.81], [3.079, 0.0, -3.81], [3.079, 3.079, -3.81], [3.079, 6.157, -3.81], [6.157, 9.236, -3.81], [6.157, 0.0, -3.81], [6.157, 3.079, -3.81], [0.0, 6.157, -3.81], [3.079, 10.775, -2.721], [3.079, 1.539, -2.721], [3.079, 4.618, -2.721], [3.079, 7.696, -2.721], [6.157, 10.775, -2.721], [6.157, 1.539, -2.721], [6.157, 4.618, -2.721], [0.0, 7.696, -2.721], [4.618, 7.696, -1.633], [4.618, 10.775, -1.633], [4.618, 1.539, -1.633], [4.618, 4.618, -1.633], [1.539, 7.696, -1.633], [1.539, 10.775, -1.633], [1.539, 1.539, -1.633], [1.539, 4.618, -1.633], [4.618, 9.236, -0.544], [4.618, 0.0, -0.544], [4.618, 3.079, -0.544], [4.618, 6.157, -0.544], [1.539, 9.236, -0.544], [1.539, 0.0, -0.544], [1.539, 3.079, -0.544], [1.539, 6.157, -0.544], [0.0, 6.157, 0.544], [0.0, 9.236, 0.544], [0.0, 0.0, 0.544], [0.0, 3.079, 0.544], [3.079, 6.157, 0.544], [3.079, 9.236, 0.544], [3.079, 0.0, 0.544], [3.079, 3.079, 0.544], [0.0, 7.696, 1.633], [0.0, 10.775, 1.633], [0.0, 1.539, 1.633], [0.0, 4.618, 1.633], [3.079, 7.696, 1.633], [3.079, 10.775, 1.633], [3.079, 1.539, 1.633], [3.079, 4.618, 1.633], [1.539, 4.618, 2.721], [1.539, 7.696, 2.721], [1.539, 10.775, 2.721], [1.539, 1.539, 2.721], [4.618, 4.618, 2.721], [4.618, 7.696, 2.721], [4.618, 10.775, 2.721], [4.618, 1.539, 2.721], [1.539, 6.157, 3.81], [1.539, 9.236, 3.81], [1.539, 0.0, 3.81], [1.539, 3.079, 3.81], [4.618, 6.157, 3.81], [4.618, 9.236, 3.81], [4.618, 0.0, 3.81], [4.618, 3.079, 3.81], [3.079, 3.089, 4.898], [3.079, 6.155, 4.898], [3.079, 9.221, 4.898], [3.079, -0.002, 4.889], [6.157, 3.088, 4.898], [6.157, 6.156, 4.896], [6.157, 9.223, 4.898], [0.0, -0.002, 4.89], [3.079, 1.546, 5.972], [3.079, 10.764, 5.972], [6.157, 10.764, 5.974], [0.0, 1.546, 5.974], [6.156, 7.675, 6.006], [6.156, 4.635, 6.005], [3.079, 7.675, 6.01], [3.079, 4.634, 6.01], [4.617, 1.541, 7.048], [4.617, 10.765, 7.049], [1.542, 10.765, 7.047], [1.542, 1.541, 7.047], [1.536, 7.669, 7.098], [4.621, 7.669, 7.101], [1.536, 4.637, 7.098], [4.621, 4.637, 7.1], [4.619, 12.31, 8.117], [1.542, 12.31, 8.114], [4.618, 9.218, 8.152], [1.54, 9.218, 8.148], [1.54, 3.088, 8.147], [4.617, 3.087, 8.151], [1.53, 6.153, 8.274], [4.626, 6.153, 8.278], [6.161, 12.309, 9.186], [3.08, 12.309, 9.19], [6.16, 9.25, 9.218], [3.076, 9.228, 9.222], [6.16, 3.052, 9.216], [3.077, 3.074, 9.222], [3.076, 6.151, 9.36], [0.002, 6.152, 9.418], [3.079, 10.78, 10.249], [3.079, 1.523, 10.251], [0.006, 10.804, 10.266], [6.162, 1.499, 10.267], [6.158, 7.775, 10.441], [0.002, 4.528, 10.438], [3.072, 7.729, 10.456], [3.074, 4.572, 10.456], [4.613, 10.645, 11.32], [1.552, 10.641, 11.33], [1.551, 1.66, 11.332], [4.613, 1.658, 11.323], [1.512, 8.254, 11.489], [4.639, 8.256, 11.456], [1.513, 4.048, 11.484], [4.641, 4.048, 11.455], [3.072, 6.148, 12.583], [4.326, 12.303, 13.029], [1.881, 12.305, 13.045], [1.882, 8.303, 14.066], [1.878, 4.002, 14.073], [4.278, 8.326, 13.977], [4.274, 3.976, 13.99], [6.173, 1.848, 14.514], [6.176, 10.454, 14.524], [6.166, 6.153, 14.506], [3.054, 10.263, 16.096], [3.052, 2.044, 16.104], [3.07, 6.154, 16.075], [5.055, 4.08, 16.352], [5.057, 8.225, 16.352], [5.012, -0.002, 16.406], [1.169, -0.003, 16.726], [1.2, 8.214, 16.687], [1.198, 4.096, 16.685], [5.963, 10.258, 18.261], [5.964, 2.048, 18.261], [5.969, 6.153, 18.242], [3.525, 8.213, 18.235], [3.483, -0.005, 18.267], [3.523, 4.088, 18.235], [1.188, 8.202, 19.797], [1.192, -0.003, 19.795], [1.186, 4.104, 19.801], [5.03, 8.199, 20.182], [5.029, -0.004, 20.198], [5.03, 4.102, 20.182], [3.055, 10.256, 20.344], [3.054, 2.052, 20.347], [3.056, 6.151, 20.33], [6.145, 10.256, 22.006], [6.145, 2.052, 22.01], [6.143, 6.149, 22.013], [1.952, 8.196, 22.16], [1.947, -0.0, 22.169], [1.947, 4.1, 22.169], [4.259, 8.201, 22.495], [4.259, 0.001, 22.494], [4.255, 4.101, 22.491], [2.915, 10.262, 24.087], [2.916, 2.054, 24.11], [2.914, 6.138, 24.106], [0.451, 8.206, 24.082], [0.449, 0.001, 24.09], [0.446, 4.087, 24.111], [4.257, 8.222, 25.699], [4.245, -0.009, 25.732], [4.247, 4.085, 25.827], [1.96, 8.231, 25.976], [1.953, -0.017, 25.994], [1.941, 4.082, 26.029], [6.126, 10.264, 26.165], [6.125, 2.027, 26.214], [6.128, 6.161, 26.176]]}, "structure_relaxed_in_r2scan": {"lattice_angstrom": [[6.157, 0.0, 0.0], [0.0, 12.314, 0.0], [-0.13, 5.034, 42.663]], "species": ["Er", "Er", "Er", "Si", "Si", "Si", "Si", "Si", "Si", "Er", "Er", "Er", "Er", "Si", "Si", "Si", "Si", "Si", "Si", "Si", "Si", "Si", "Si", "Si", "C", "C", "C", "C", "C", "C", "C", "C", "Si", "Si", "Si", "Si", "Si", "Si", "Si", "Si", "C", "C", "C", "C", "C", "C", "C", "C", "Si", "Si", "Si", "Si", "Si", "Si", "Si", "Si", "C", "C", "C", "C", "C", "C", "C", "C", "Si", "Si", "Si", "Si", "Si", "Si", "Si", "Si", "C", "C", "C", "C", "C", "C", "C", "C", "Si", "Si", "Si", "Si", "Si", "Si", "Si", "Si", "C", "C", "C", "C", "C", "C", "C", "C", "Si", "Si", "Si", "Si", "Si", "Si", "Si", "Si", "C", "C", "C", "C", "C", "C", "C", "C", "Si", "Si", "Si", "Si", "Si", "Si", "Si", "Si", "C", "C", "C", "C", "C", "C", "C", "C", "Si", "Si", "Si", "Si", "Si", "Si", "Si", "Si", "C", "C", "C", "C", "C", "C", "C", "C", "Si", "Si", "Si", "Si", "Si", "Si", "Si", "Si", "C", "C", "C", "C", "C", "C", "C", "C", "Si", "Si", "Si", "Si", "Si", "Si", "Si", "Si", "C", "C", "C", "C", "C", "C", "C", "C", "Si", "Si", "Si", "Si", "Si", "Si", "Si", "Si", "Er", "Si", "Si", "Si", "Si", "Si", "Si", "Er", "Er", "Er", "Er", "Er", "Er", "Si", "Si", "Si", "Si", "Si", "Si", "Er", "Er", "Er", "Si", "Si", "Si", "Si", "Si", "Si", "Si", "Si", "Si", "Er", "Er", "Er", "Er", "Er", "Er", "Si", "Si", "Si", "Si", "Si", "Si", "Er", "Er", "Er", "Si", "Si", "Si", "Si", "Si", "Si", "Si", "Si", "Si", "Er", "Er", "Er"], "cartesian_positions_angstrom": [[3.102, 1.158, -15.12], [3.092, 9.29, -14.965], [3.101, 5.22, -14.997], [4.996, 7.262, -14.658], [5.008, 3.18, -14.762], [4.963, 11.38, -14.596], [1.153, 3.181, -14.578], [1.142, 7.26, -14.525], [1.17, 11.384, -14.496], [6.108, 1.175, -13.014], [6.087, 5.167, -12.985], [6.131, 9.371, -12.775], [3.079, 11.486, -12.396], [3.078, 8.727, -11.928], [3.071, 2.029, -12.159], [3.073, 4.398, -12.106], [1.385, 7.767, -10.375], [4.772, 7.759, -10.38], [1.387, 4.622, -10.363], [4.762, 4.62, -10.352], [1.375, 1.536, -10.382], [4.776, 1.537, -10.373], [1.251, 10.678, -10.354], [4.912, 10.693, -10.356], [1.528, 6.18, -9.308], [4.626, 6.18, -9.303], [1.509, 3.076, -9.281], [4.644, 3.076, -9.274], [1.527, -0.013, -9.304], [4.632, -0.01, -9.295], [1.513, 9.216, -9.181], [4.646, 9.218, -9.19], [3.077, 6.174, -8.207], [3.076, 3.074, -8.206], [3.078, 12.298, -8.218], [-0.0, 6.175, -8.167], [3.081, 9.23, -8.165], [6.159, 12.304, -8.167], [6.157, 3.074, -8.145], [-0.0, 9.22, -8.095], [3.077, 4.621, -7.119], [3.077, 1.533, -7.116], [3.08, 10.782, -7.09], [3.079, 7.685, -7.08], [0.0, 4.626, -7.088], [0.001, 1.533, -7.077], [0.0, 10.784, -7.059], [-0.0, 7.675, -7.041], [4.611, 4.62, -6.0], [1.545, 4.62, -5.999], [1.547, 1.536, -5.998], [4.61, 1.536, -5.999], [4.612, 10.782, -5.987], [1.546, 10.781, -5.988], [4.61, 7.686, -5.979], [1.547, 7.687, -5.98], [1.544, 0.003, -4.899], [1.542, 3.078, -4.909], [1.544, 6.15, -4.897], [1.542, 9.236, -4.901], [4.614, 0.004, -4.899], [4.614, 3.079, -4.91], [4.613, 6.149, -4.897], [4.615, 9.236, -4.901], [3.079, 9.236, -3.81], [3.079, 0.0, -3.81], [3.079, 3.079, -3.81], [3.079, 6.157, -3.81], [6.157, 9.236, -3.81], [6.157, 0.0, -3.81], [6.157, 3.079, -3.81], [0.0, 6.157, -3.81], [3.079, 10.775, -2.721], [3.079, 1.539, -2.721], [3.079, 4.618, -2.721], [3.079, 7.696, -2.721], [6.157, 10.775, -2.721], [6.157, 1.539, -2.721], [6.157, 4.618, -2.721], [0.0, 7.696, -2.721], [4.618, 7.696, -1.633], [4.618, 10.775, -1.633], [4.618, 1.539, -1.633], [4.618, 4.618, -1.633], [1.539, 7.696, -1.633], [1.539, 10.775, -1.633], [1.539, 1.539, -1.633], [1.539, 4.618, -1.633], [4.618, 9.236, -0.544], [4.618, 0.0, -0.544], [4.618, 3.079, -0.544], [4.618, 6.157, -0.544], [1.539, 9.236, -0.544], [1.539, 0.0, -0.544], [1.539, 3.079, -0.544], [1.539, 6.157, -0.544], [0.0, 6.157, 0.544], [0.0, 9.236, 0.544], [0.0, 0.0, 0.544], [0.0, 3.079, 0.544], [3.079, 6.157, 0.544], [3.079, 9.236, 0.544], [3.079, 0.0, 0.544], [3.079, 3.079, 0.544], [0.0, 7.696, 1.633], [0.0, 10.775, 1.633], [0.0, 1.539, 1.633], [0.0, 4.618, 1.633], [3.079, 7.696, 1.633], [3.079, 10.775, 1.633], [3.079, 1.539, 1.633], [3.079, 4.618, 1.633], [1.539, 4.618, 2.721], [1.539, 7.696, 2.721], [1.539, 10.775, 2.721], [1.539, 1.539, 2.721], [4.618, 4.618, 2.721], [4.618, 7.696, 2.721], [4.618, 10.775, 2.721], [4.618, 1.539, 2.721], [1.539, 6.157, 3.81], [1.539, 9.236, 3.81], [1.539, 0.0, 3.81], [1.539, 3.079, 3.81], [4.618, 6.157, 3.81], [4.618, 9.236, 3.81], [4.618, 0.0, 3.81], [4.618, 3.079, 3.81], [3.081, 3.091, 4.905], [3.081, 6.157, 4.903], [3.081, 9.223, 4.905], [3.081, -0.0, 4.894], [6.159, 3.09, 4.904], [6.159, 6.157, 4.901], [6.159, 9.224, 4.904], [0.002, 0.0, 4.895], [3.084, 1.546, 5.974], [3.084, 10.768, 5.974], [6.163, 10.768, 5.976], [0.006, 1.546, 5.976], [6.163, 7.677, 6.005], [6.163, 4.636, 6.005], [3.086, 7.677, 6.01], [3.086, 4.637, 6.011], [4.624, 1.544, 7.058], [4.624, 10.769, 7.057], [1.548, 10.77, 7.058], [1.548, 1.543, 7.058], [1.544, 7.672, 7.106], [4.631, 7.671, 7.11], [1.544, 4.641, 7.106], [4.631, 4.642, 7.11], [4.629, 12.314, 8.119], [1.552, 12.314, 8.125], [4.63, 9.223, 8.151], [1.55, 9.224, 8.148], [1.55, 3.09, 8.148], [4.63, 3.09, 8.151], [1.544, 6.157, 8.267], [4.642, 6.157, 8.278], [6.166, 12.314, 9.203], [3.096, 12.314, 9.205], [6.172, 9.249, 9.229], [3.09, 9.231, 9.227], [6.172, 3.064, 9.229], [3.09, 3.083, 9.227], [3.09, 6.156, 9.368], [0.025, 6.156, 9.431], [3.097, 10.778, 10.253], [3.098, 1.534, 10.253], [0.014, 10.805, 10.27], [6.171, 1.508, 10.27], [6.188, 7.777, 10.452], [0.031, 4.536, 10.453], [3.091, 7.746, 10.441], [3.091, 4.568, 10.443], [4.632, 10.625, 11.344], [1.56, 10.663, 11.343], [1.56, 1.649, 11.342], [4.632, 1.687, 11.344], [1.547, 8.266, 11.508], [4.657, 8.172, 11.505], [1.547, 4.046, 11.509], [4.658, 4.139, 11.506], [3.009, 6.156, 12.625], [4.326, 12.313, 13.033], [1.855, 12.313, 13.074], [1.769, 8.288, 14.097], [1.768, 4.021, 14.094], [4.16, 8.343, 14.084], [4.156, 3.968, 14.083], [6.091, 1.844, 14.589], [6.091, 10.463, 14.589], [6.079, 6.154, 14.71], [2.936, 10.253, 16.22], [2.936, 2.05, 16.211], [2.959, 6.151, 16.077], [4.928, 4.069, 16.378], [4.932, 8.235, 16.38], [4.865, -0.005, 16.388], [1.039, -0.005, 16.763], [1.066, 8.208, 16.716], [1.063, 4.094, 16.704], [5.81, 10.254, 18.298], [5.814, 2.049, 18.296], [5.824, 6.15, 18.276], [3.497, 8.184, 18.285], [3.465, -0.003, 18.32], [3.491, 4.118, 18.284], [1.089, 8.2, 19.784], [1.088, -0.007, 19.796], [1.085, 4.098, 19.798], [4.938, 8.199, 20.21], [4.94, -0.006, 20.234], [4.934, 4.101, 20.212], [2.973, 10.256, 20.357], [2.974, 2.045, 20.361], [2.971, 6.15, 20.37], [6.06, 10.258, 21.96], [6.063, 2.046, 21.953], [6.057, 6.148, 21.953], [1.855, 8.204, 22.09], [1.857, -0.002, 22.103], [1.853, 4.094, 22.103], [4.158, 8.206, 22.491], [4.158, -0.001, 22.497], [4.157, 4.092, 22.489], [2.774, 10.266, 24.011], [2.784, 2.044, 24.024], [2.768, 6.143, 24.004], [0.414, 8.206, 23.994], [0.41, 0.01, 24.02], [0.408, 4.075, 24.02], [4.183, 8.213, 25.521], [4.162, -0.003, 25.62], [4.16, 4.08, 25.646], [1.877, 8.222, 25.862], [1.872, -0.001, 25.91], [1.863, 4.075, 25.907], [6.042, 10.259, 26.07], [6.041, 2.03, 26.147], [6.044, 6.162, 26.069]]}}], "notes_on_the_results": {"notes": ["the search could add or remove atoms at the chemical potentials given, as if from a reservoir, and the interface energy includes what that gained; had the two crystals been their only source, with pure elements left over, the same cells would give 1.99 J/m², or less if those elements reacted in turn"]}, "run_times": ["structure search with the learned potential PET-MAD (242 atoms): 1,651 s on 16 vCPUs (AMD EPYC).", "r²SCAN relaxation in our DFT code (242 atoms): 476 s on 16 vCPUs (AMD EPYC).", "r²SCAN single point in our DFT code (242 atoms): 638 s on 16 vCPUs (AMD EPYC)."]}